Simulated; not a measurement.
{"formula": "La5PtSe4", "space_group": "I4/mmm", "property": "plasma frequency and Fermi velocity", "method": {"name": "r²SCAN+rVV10", "program": "The DFT code and BoltzTraP2 26.3.1", "known_error": "In our tests on 28 metals, its plasma frequencies missed the measured ones by 13% in the median and were mostly too high, most of all in the magnets Fe and FeSn, at 1.7 and 2.6 times the measured."}, "notes": ["BoltzTraP2 interpolated the bands from 3582 irreducible k-points. The sums over the Fermi surface are at 300 K, without spin–orbit coupling. The plasma frequency is Drude's, unscreened. All electrons are taken to have one mean free path λ, which isn't calculated. Correlations that make electrons heavier are left out."], "structure": {"cell": {"a": 4.299, "c": 30.331}, "sites": [["La", "2a", 0, 0, 0], ["La", "4e", 0, 0, 0.2018], ["La", "4e", 0, 0, 0.4025], ["Pt", "2b", 0, 0, 0.5], ["Se", "4e", 0, 0, 0.1012], ["Se", "4e", 0, 0, 0.3023]], "relaxed_in": "r²SCAN+rVV10", "starting_structure": "a calculated one from the Alexandria database"}, "values": {"plasma_frequency_eV": 3.11, "rms_fermi_velocity_1e5_m_per_s": 4.34, "resistivity_times_mean_free_path_1e-16_ohm_m2": 24.4, "lowest_plasma_frequency_eV": 2.43, "highest_plasma_frequency_eV": 3.4, "resistivity_times_mean_free_path_along_best_axis_1e-16_ohm_m2": 21.3, "resistivity_times_mean_free_path_along_worst_axis_1e-16_ohm_m2": 34.2}, "ground_state": {"method": "r²SCAN+rVV10", "program": "dft", "energy_above_hull_meV_per_atom": 26, "magnetic_order": "none"}, "notes_on_the_results": {"notes": ["The plasma frequency is 3.40 eV in the ab plane and 2.43 along c, with a root mean square of 3.11. On their own k-mesh, these sums have 0.55 states per eV and atom at the Fermi level.", "The resistivity times λ is 21.3 × 10⁻¹⁶ Ω m² in the ab plane and 34.2 along c, with a harmonic mean of 24.4."]}, "run_times": {"this_property": ["r²SCAN+rVV10 single point with band energies, 13 runs (10 atoms, 243 k-points): from 10 s (bands at 35 k-points) to 57 s (bands at 1,194 k-points) on 16 vCPUs (AMD EPYC), summing to 6.6 min.", "BoltzTraP2, band interpolation and Boltzmann transport, 5 runs (10 atoms, 7 bands): from 3 s (35 irreducible k-points) to 15 s (1,300 irreducible k-points) on 4 vCPUs, summing to 32 s.", "BoltzTraP2, band interpolation and Boltzmann transport (10 atoms, 7 bands, 3,582 irreducible k-points): 61 s on 32 vCPUs (AMD EPYC).", "Together these used 2.3 vCPU-hours."]}}